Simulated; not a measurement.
{"formula": "VCrMn2", "space_group": "P4/mmm", "property": "orbital make-up of the electronic states", "method": {"name": "r²SCAN, with Löwdin's projections of the states", "program": "our DFT code", "known_error": "In our tests on 61 crystals, our DFT code and VASP agreed within 0.05 eV on a centre and 1 point on a share nine times in ten, but another choice of orbitals often changes a share by 10 to 60% of itself, and typically moves a centre by 0.1 eV, or by 0.3 for an early metal's d and 0.7 for a metal's p."}, "notes": ["Our DFT code projects the states on free atoms' orbitals, made orthogonal by Löwdin's method, and our own script averages over energy, so counts and shares are approximate.", "A shell's centre is the mean energy of the middle 80% of its filled states, over all its element's atoms, and its marks are the means around their 10% and 90% points. Its count includes its share of the bonds, so a formally empty shell has one too.", "Energies are from the Fermi level, and states are counted down to −12 eV, or −17 for V 3d and Cr 3d. A shell may have gaps between its marks, so its centre is a mean and needn't be a level. Weight in a distant band can pull a mark far out, and the centre too.", "Densities of states are of both spins, and are converged to about 5%, except beside narrow peaks and in dips. Those at the Fermi level are averaged over about 0.1 eV, so beside a steep edge they take in its tail.", "The rest of the states lies in shells that aren't named, such as most elements' outer s, or in no orbital, as between the atoms. Most metals' empty p shells aren't projected on, so their neighbours' counts and shares take in part of that weight.", "The remaining notes are on the crystal's structure and ground state.", "r²SCAN can give a metal moments that are too large, or that the real one lacks, and can choose the wrong order.", "r²SCAN's large moments on Mn made several metals' volumes over 5% too large in our tests."], "values": {"filled_shells": {"V 3d": {"electrons_per_atom": 4.0, "centre_eV": -1.9, "lower_mark_eV": -3.8, "upper_mark_eV": -0.7}, "Cr 3d": {"electrons_per_atom": 5.0, "centre_eV": -2.74, "lower_mark_eV": -4.1, "upper_mark_eV": -1.2}, "Mn 3d": {"electrons_per_atom": 5.7, "centre_eV": -3.04, "lower_mark_eV": -4.2, "upper_mark_eV": -1.5}}, "states_at_the_fermi_level_per_eV_per_atom": 0.31, "mean_states_per_eV_per_atom_in_ranges_from_the_fermi_level": {"−1.5 to 0 eV": 0.76, "−0.3 to 0 eV": 0.31, "0 to 0.3 eV": 0.4, "0 to 1.5 eV": 1.06}, "shares_at_the_fermi_level_percent": {"Cr 3d": 30, "Mn 3d": 22, "V 3d": 17, "the rest": 31}, "states_at_the_fermi_level_per_eV_per_atom_of_its_element": {"V 3d": 0.21, "Cr 3d": 0.37, "Mn 3d": 0.14}}, "structure": {"cell": {"a": 4.278, "c": 3.021}, "sites": [["V", "1a", 0, 0, 0], ["Cr", "1c", 0.5, 0.5, 0], ["Mn", "2e", 0, 0.5, 0.5]], "relaxed_in": "r²SCAN", "starting_structure": "a calculated one from the Alexandria database"}, "ground_state": {"method": "r²SCAN", "program": "our DFT code", "energy_above_hull_meV_per_atom": 0, "magnetic_order": "ferrimagnetic"}, "notes_on_the_results": {"notes": ["Within 1.5 eV of the Fermi level the density of states, per eV and atom and averaged over about 0.1 eV, is highest (1.99) at +1.15 eV. Within 1.5 eV of the Fermi level it is lowest (0.31) at the Fermi level."]}, "run_times": {"this_property": ["Our DFT code, r²SCAN single point with density of states (4 atoms, 768 k-points, 4,950-point k-mesh for the density of states, spin-polarised): 45 s on 4 vCPUs (AMD EPYC)."]}}